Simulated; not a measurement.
{"material": "MoSeTe on CdI₂", "family": "stacked monolayers of unlike semiconductors", "design": {"first": "CdI2", "second": "MoSeTe"}, "what": "The band offsets of one monolayer on another. The barrier for an electron is the second sheet's conduction edge less the first's, and for a hole the first's valence edge less the second's. Where a sheet's two faces are of different elements, the one named last faces the other sheet. A polar sheet's free structure may be given either way up. No sheet's stability was tested. Structures are Cartesian, in Å.", "method": "Each free sheet is relaxed in r²SCAN+rVV10 within its structure type, after a rough relaxation in PBEsol. Its band edges against the vacuum are HSE06's, with r²SCAN's shift by spin–orbit coupling. A slightly strained common cell, relaxed in r²SCAN+rVV10, adds the dipole that joining makes. It stands for a twisted or incommensurate stack, on which the spacing and binding depend. The sheets' mixing of states and screening of each other are left out, as are excitons, and an alloy is one ordered cell. All is in VASP, without spin polarisation.", "check_against_measurements": {"summary": "No barrier for electrons was scored against a measurement in this family. Five between dichalcogenides of Mo, W or Pt were missed by 0.07 eV on average (Baranowski 2017, Li 2021, Catanzaro 2023, Zhao 2024, Zhang 2025). The one that was found for another sheet, from MoS₂ into BN, is converted from two measurements for holes that disagree (Xing 2020, Huberich 2026), and the calculation is 1.3 eV under their mean. The barrier for holes failed its check, mostly through doubtful measurements that it missed by up to 2.8 eV, as from WSe₂ into SnS₂ (Zribi 2019). It was 0.4 to 0.5 eV too small into BN from three dichalcogenides (Ulstrup 2019, Sushko 2020, Magorrian 2022), and 0.4 too large from MoSe₂ into PbI₂ (Xiao 2020). From WS₂ into GaS it is 0.97 eV, against 0.58 for stoichiometric GaS and 0.92 for a sulphur-poor film (Lu 2021). The least change below is a guess from those misses. No binding energy was checked.", "properties": {"barrier for electrons": {"bar": "unchecked", "least_change_taken_as_resolved": "0.6 eV"}}, "failed": {"barrier for holes": "an error in a change of 1.12 eV, against a bar of 0.35 and 1.07 for predicting no change, mostly through three doubtful measurements among nine"}}, "caution": "Some of these results are doubtful; see the notes after them.", "first": {"name": "CdI2", "formula": "CdI2", "structure_type": "octahedra, like CdI₂", "edges_against_the_facing_vacuum_eV": {"r2SCAN": {"valence": -6.634, "conduction": -3.728}, "HSE06": {"valence": -6.962, "conduction": -3.538}, "HSE06_with_spin_orbit_shift": {"valence": -6.631, "conduction": -3.515}}, "edges_in_this_cell's_zone": ["Γ", "M"], "gap_eV": 3.116, "least_direct_gap_eV": 3.469, "vacuum_rise_from_far_to_facing_side_eV": 0.0, "before_relaxing": {"symbols": ["I", "Cd", "I"], "cell": [[4.0469, 0.0, 0.0], [-2.02345, 3.504718, 0.0], [0.0, 0.0, 17.193598]], "positions": [[0.0, 2.336479, 7.0], [0.0, 0.0, 8.596799], [2.02345, 1.168239, 10.193598]]}, "relaxed": {"symbols": ["I", "Cd", "I"], "cell": [[4.252142, 0.0, 0.0], [-2.126071, 3.682463, 0.0], [0.0, 0.0, 17.452875]], "positions": [[-0.0, 2.454975, 7.0], [-0.0, 0.0, 8.726437], [2.126071, 1.227488, 10.452875]]}}, "second": {"name": "MoSeTe", "formula": "MoTeSe", "structure_type": "trigonal prisms, like MoS₂", "edges_against_the_facing_vacuum_eV": {"r2SCAN": {"valence": -4.926, "conduction": -3.547}, "HSE06": {"valence": -5.104, "conduction": -3.388}, "HSE06_with_spin_orbit_shift": {"valence": -4.988, "conduction": -3.395}}, "edges_in_this_cell's_zone": ["K", "K"], "gap_eV": 1.592, "least_direct_gap_eV": 1.592, "vacuum_rise_from_far_to_facing_side_eV": -0.82, "before_relaxing": {"symbols": ["Se", "Mo", "Te"], "cell": [[3.3536, 0.0, 0.0], [-1.6768, 2.904303, 0.0], [0.0, 0.0, 17.613473]], "positions": [[-0.0, 1.936202, 7.0], [0.0, 0.0, 8.674731], [-0.0, 1.936202, 10.613473]]}, "relaxed": {"symbols": ["Se", "Mo", "Te"], "cell": [[3.423682, 0.0, 0.0], [-1.711841, 2.964995, 0.0], [0.0, 0.0, 17.458476]], "positions": [[-0.0, 1.976664, 7.0], [-0.0, 0.0, 8.606471], [-0.0, 1.976664, 10.458476]]}}, "alignment": "type II, with electrons in CdI₂ and holes in MoSeTe, 1.43 eV apart", "barriers_from_first_into_second_eV": {"electron": 0.162, "hole": -1.686}, "stack": {"principal_strains": [[0.0066, 0.0066], [-0.0065, -0.0065]], "spacing_A": 3.898, "rigid_binding_meV_per_A2": 12.58, "rise_of_second_sheet_by_the_dipole_eV": 0.043, "before_relaxing": {"symbols": ["I", "Cd", "I", "I", "Cd", "I", "I", "Cd", "I", "I", "Cd", "I", "I", "Cd", "I", "I", "Cd", "I", "I", "Cd", "I", "I", "Cd", "I", "I", "Cd", "I", "I", "Cd", "I", "I", "Cd", "I", "I", "Cd", "I", "Se", "Mo", "Te", "Se", "Mo", "Te", "Se", "Mo", "Te", "Se", "Mo", "Te", "Se", "Mo", "Te", "Se", "Mo", "Te", "Se", "Mo", "Te", "Se", "Mo", "Te", "Se", "Mo", "Te", "Se", "Mo", "Te", "Se", "Mo", "Te", "Se", "Mo", "Te", "Se", "Mo", "Te", "Se", "Mo", "Te", "Se", "Mo", "Te", "Se", "Mo", "Te", "Se", "Mo", "Te", "Se", "Mo", "Te", "Se", "Mo", "Te"], "cell": [[14.826983, 0.0, 0.0], [-7.413493, 12.840544, 0.0], [0.0, 0.0, 24.538351]], "positions": [[-1.235583, 10.700453, 7.0], [-3.706747, 10.700453, 8.726437], [-2.471164, 8.560363, 10.452875], [-1.235583, 6.420272, 7.0], [-3.706746, 6.420272, 8.726437], [-2.471164, 4.280181, 10.452875], [2.471163, 8.560363, 7.0], [-1e-06, 8.560363, 8.726437], [1.235582, 6.420272, 10.452875], [6.177908, 10.700453, 7.0], [3.706745, 10.700453, 8.726437], [4.942327, 8.560363, 10.452875], [2.471163, 4.280181, 7.0], [-0.0, 4.280181, 8.726437], [1.235582, 2.140091, 10.452875], [6.177909, 6.420272, 7.0], [3.706745, 6.420272, 8.726437], [4.942328, 4.280181, 10.452875], [-4.942329, 8.560363, 7.0], [7.413491, 8.560363, 8.726437], [8.649073, 6.420272, 10.452875], [2.471164, 0.0, 7.0], [0.0, 0.0, 8.726437], [-6.17791, 10.700453, 10.452875], [6.177909, 2.140091, 7.0], [3.706746, 2.140091, 8.726437], [4.942328, 0.0, 10.452875], [9.884655, 4.280181, 7.0], [7.413491, 4.280181, 8.726437], [8.649074, 2.140091, 10.452875], [9.884655, 0.0, 7.0], [7.413492, 0.0, 8.726437], [1.235581, 10.700453, 10.452875], [-1.235582, 2.140091, 7.0], [11.120237, 2.140091, 8.726437], [12.35582, 0.0, 10.452875], [11.235145, 0.620545, 17.538351], [12.405697, 2.197454, 15.93188], [11.235145, 0.620545, 14.079875], [8.894042, 6.02709, 17.538351], [10.064594, 7.603999, 15.93188], [8.894042, 6.02709, 14.079875], [8.503859, 2.647999, 17.538351], [9.67441, 4.224909, 15.93188], [8.503859, 2.647999, 14.079875], [0.700182, 12.109453, 17.538351], [9.284227, 0.845818, 15.93188], [0.700182, 12.109453, 14.079875], [6.162755, 8.054544, 17.538351], [7.333307, 9.631453, 15.93188], [6.162755, 8.054544, 14.079875], [5.772572, 4.675453, 17.538351], [6.943124, 6.252363, 15.93188], [5.772572, 4.675453, 14.079875], [5.382389, 1.296363, 17.538351], [6.55294, 2.873272, 15.93188], [5.382389, 1.296363, 14.079875], [3.431469, 10.081998, 17.538351], [4.60202, 11.658908, 15.93188], [3.431469, 10.081998, 14.079875], [3.041285, 6.702908, 17.538351], [4.211837, 8.279817, 15.93188], [3.041285, 6.702908, 14.079875], [2.651102, 3.323817, 17.538351], [3.821654, 4.900727, 15.93188], [2.651102, 3.323817, 14.079875], [-5.152574, 12.785271, 17.538351], [3.43147, 1.521636, 15.93188], [-5.152574, 12.785271, 14.079875], [0.309999, 8.730362, 17.538351], [1.48055, 10.307272, 15.93188], [0.309999, 8.730362, 14.079875], [-0.080185, 5.351272, 17.538351], [1.090367, 6.928181, 15.93188], [-0.080185, 5.351272, 14.079875], [-0.470368, 1.972181, 17.538351], [0.700183, 3.549091, 15.93188], [-0.470368, 1.972181, 14.079875], [6.552939, 11.433635, 17.538351], [0.31, 0.17, 15.93188], [6.552939, 11.433635, 14.079875], [-2.421288, 10.757816, 17.538351], [-1.250736, 12.334726, 15.93188], [-2.421288, 10.757816, 14.079875], [-2.811471, 7.378726, 17.538351], [-1.64092, 8.955635, 15.93188], [-2.811471, 7.378726, 14.079875], [11.625329, 3.999635, 17.538351], [-2.031103, 5.576545, 15.93188], [11.625329, 3.999635, 14.079875], [9.284226, 9.40618, 17.538351], [-4.372206, 10.98309, 15.93188], [9.284226, 9.40618, 14.079875]]}, "relaxed": {"symbols": ["I", "Cd", "I", "I", "Cd", "I", "I", "Cd", "I", "I", "Cd", "I", "I", "Cd", "I", "I", "Cd", "I", "I", "Cd", "I", "I", "Cd", "I", "I", "Cd", "I", "I", "Cd", "I", "I", "Cd", "I", "I", "Cd", "I", "Se", "Mo", "Te", "Se", "Mo", "Te", "Se", "Mo", "Te", "Se", "Mo", "Te", "Se", "Mo", "Te", "Se", "Mo", "Te", "Se", "Mo", "Te", "Se", "Mo", "Te", "Se", "Mo", "Te", "Se", "Mo", "Te", "Se", "Mo", "Te", "Se", "Mo", "Te", "Se", "Mo", "Te", "Se", "Mo", "Te", "Se", "Mo", "Te", "Se", "Mo", "Te", "Se", "Mo", "Te", "Se", "Mo", "Te", "Se", "Mo", "Te"], "cell": [[14.826983, 0.0, 0.0], [-7.413493, 12.840544, 0.0], [0.0, 0.0, 24.813491]], "positions": [[-1.233601, 10.701663, 7.00072], [-3.705559, 10.701188, 8.71271], [-2.468794, 8.568431, 10.431329], [-1.235731, 6.421991, 7.000647], [-3.703879, 6.422251, 8.707023], [-2.460201, 4.285689, 10.4222], [2.470726, 8.55976, 7.0], [0.001429, 8.560897, 8.712527], [1.236362, 6.423326, 10.436916], [6.178243, 10.698372, 7.001347], [3.705835, 10.698809, 8.712316], [4.933837, 8.562521, 10.433093], [2.46873, 4.281299, 7.001101], [0.001221, 4.280994, 8.711825], [1.237975, 2.138789, 10.436614], [6.176558, 6.419778, 7.001216], [3.703705, 6.422216, 8.709694], [4.932616, 4.274631, 10.425133], [9.886104, 8.561135, 7.001518], [7.412416, 8.562318, 8.710208], [8.643546, 6.427569, 10.416023], [2.471415, 0.000606, 7.002025], [0.000265, -0.000829, 8.71171], [-6.181734, 10.706465, 10.434842], [6.177913, 2.140579, 7.00163], [3.704945, 2.140078, 8.712127], [4.940347, -0.007487, 10.433384], [9.884881, 4.280301, 7.001853], [7.41176, 4.280181, 8.706554], [8.65244, 2.130687, 10.417149], [9.885677, -0.001797, 7.000814], [7.413185, -0.003194, 8.708677], [1.238115, 10.694868, 10.436058], [-1.236322, 2.139266, 7.001755], [11.121473, 2.137516, 8.708456], [12.362981, -0.002684, 10.432147], [11.235683, 0.618272, 17.803883], [12.405265, 2.195792, 16.193123], [11.227642, 0.625765, 14.329628], [8.89437, 6.029693, 17.813491], [10.066436, 7.604, 16.196824], [8.897106, 6.021232, 14.347546], [8.502004, 2.645223, 17.812717], [9.674257, 4.22414, 16.207266], [8.502391, 2.655224, 14.345706], [0.698507, 12.105533, 17.80161], [9.282129, 0.845416, 16.19497], [0.697721, 12.117316, 14.324186], [6.161501, 8.059127, 17.803268], [7.334729, 9.63269, 16.187297], [6.171236, 8.050309, 14.328677], [5.7695, 4.67649, 17.808347], [6.944015, 6.253996, 16.199843], [5.78157, 4.679012, 14.337713], [5.380073, 1.294925, 17.804114], [6.551535, 2.874632, 16.199183], [5.385707, 1.304385, 14.328739], [3.430254, 10.080969, 17.79702], [4.6012, 11.658952, 16.183969], [3.432143, 10.084145, 14.316669], [3.040223, 6.704505, 17.7983], [4.212988, 8.280706, 16.183091], [3.047016, 6.70216, 14.318784], [2.649945, 3.32276, 17.799232], [3.82186, 4.901679, 16.187965], [2.654422, 3.326843, 14.321376], [-5.152645, 12.785129, 17.79807], [3.430984, 1.522196, 16.18495], [-5.151836, 12.785562, 14.318515], [0.311312, 8.729652, 17.796254], [1.479713, 10.307107, 16.180639], [0.308165, 8.728996, 14.315203], [-0.076289, 5.352376, 17.799602], [1.091055, 6.927811, 16.180072], [-0.085192, 5.346763, 14.321361], [-0.468167, 1.970697, 17.801451], [0.700154, 3.548119, 16.184211], [-0.476501, 1.972223, 14.322996], [6.551741, 11.435226, 17.79903], [0.309715, 0.169885, 16.183122], [6.552994, 11.432309, 14.319809], [-2.421606, 10.757655, 17.798812], [-1.251949, 12.335322, 16.186349], [-2.421553, 10.757019, 14.320256], [-2.808981, 7.379469, 17.805032], [-1.640575, 8.954723, 16.184008], [-2.81468, 7.370206, 14.330095], [11.629922, 3.998369, 17.810133], [-2.030333, 5.574685, 16.192609], [11.615674, 3.996962, 14.340832], [9.284321, 9.409298, 17.803424], [-4.371852, 10.983178, 16.184096], [9.287672, 9.398546, 14.327322]]}}, "notes_on_the_results": {"warnings": ["One barrier is too near zero for this method to settle the type of alignment."]}, "run_times": ["r²SCAN+rVV10 relaxation of a free sheet in VASP, on 8×8 k-points (3 atoms): 350 s on 16 vCPUs (AMD EPYC).", "r²SCAN and HSE06 bands of a free sheet in VASP, on 12×12 k-points (3 atoms): 135 s on 16 vCPUs (AMD EPYC).", "r²SCAN bands of a free sheet with spin–orbit coupling in VASP, on 24×24 k-points (3 atoms): 272 s on 16 vCPUs (AMD EPYC).", "r²SCAN+rVV10 relaxation of a free sheet in VASP, on 9×9 k-points (3 atoms): 276 s on 16 vCPUs (Intel Xeon).", "r²SCAN and HSE06 bands of a free sheet in VASP, on 18×18 k-points (3 atoms): 312 s on 16 vCPUs (Intel Xeon).", "r²SCAN bands of a free sheet with spin–orbit coupling in VASP, on 36×36 k-points (3 atoms): 416 s on 16 vCPUs (Intel Xeon).", "r²SCAN+rVV10 search for the stack's spacing in VASP, on 2×2 k-points (93 atoms): 3,692 s on 60 vCPUs (AMD EPYC).", "r²SCAN+rVV10 relaxation of the stack in VASP, on 2×2 k-points (93 atoms): 4,602 s on 60 vCPUs (AMD EPYC).", "r²SCAN+rVV10 energy and dipole of the stack in VASP, on 2×2 k-points (93 atoms): 2,380 s on 60 vCPUs (AMD EPYC).", "r²SCAN+rVV10 energy and dipole of the stack's lower sheet in VASP, on 2×2 k-points (36 atoms): 4,390 s on 60 vCPUs (AMD EPYC).", "r²SCAN+rVV10 energy and dipole of the stack's upper sheet in VASP, on 2×2 k-points (57 atoms): 1,816 s on 60 vCPUs (AMD EPYC)."]}